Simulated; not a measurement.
{"formula": "AgAlS2", "space_group": "I-42d", "property": "relaxed structure and ground state", "method": {"name": "LDA", "program": "dft", "in_general": "The crystal is relaxed with density functional theory in a plane-wave PAW code, using LDA, the local density approximation, with spin. DFT starts from a learned potential's guess (PET-MAD or PET-OMat) where that lies near the starting structure, and from the starting structure too where the guess goes far. A few collinear magnetic orders are tried wherever a moment survives, and the relaxation keeps the starting symmetry unless such an order lowers it. All this is at 0 K, for perfectly ordered crystals, without zero-point energy, spin–orbit coupling, a Hubbard U or long-range dispersion forces.", "caveats": ["Its PAW files were made for PBE, and in tests two programs' LDA formation energies typically differed by 0.01 eV per atom, and by 0.02 in oxides."]}, "values": {"volume_Å3_per_atom": 20.06, "density_g_per_cm3": 4.12, "formation_energy_eV_per_atom": -0.786, "band_gap_eV": 1.82, "least_direct_gap_eV": 1.82, "magnetic_order": "none"}, "structure": {"cell": {"a": 5.553, "c": 10.409}, "sites": [["Ag", "4a", 0, 0, 0], ["Al", "4b", 0, 0, 0.5], ["S", "8d", 0.2848, 0.25, 0.125]], "relaxed_in": "LDA", "starting_structure": "a measured one from the Crystallography Open Database", "before_relaxation": {"space_group": "I-42d", "cell": {"a": 5.695, "c": 10.26}, "sites": [["Ag", "4a", 0, 0, 0], ["Al", "4b", 0, 0, 0.5], ["S", "8d", 0.3, 0.25, 0.125]]}}, "measured": ["Measured at an unlisted temperature: a = 5.695 Å and c = 10.260 Å (Hahn et al., Zeitschrift für anorganische und allgemeine Chemie, 1953; COD 1509153). The relaxed volume is 3.5% smaller. In the measured cell, the relaxed fractional coordinates put every atom within 0.09 Å of its measured place."], "notes_on_the_results": {"notes": ["Relaxed AgAlS₂: space group I-42d, 8 atoms in the primitive cell, 20.06 Å³ per atom, 4.12 g/cm³", "Neighbours: Ag has 4 S at 2.47 Å [AgS₄ tetrahedron, angles 106 to 117°]. Al has 4 S at 2.25 Å [AlS₄ tetrahedron]. S has 2 Al at 2.25 Å (116° apart) and 2 Ag at 2.47 Å. The shortest Ag–Ag distance is 3.81 Å, Ag–Al 3.81 Å and Al–Al 3.81 Å.", "Formation energy: −0.786 eV per atom, from fcc Ag (space group Fm-3m), fcc Al (space group Fm-3m) and orthorhombic S₈ (space group Fddd).", "Magnetism: no moments survive from a start with parallel spins.", "Band gap (LDA): 1.82 eV, direct, at Γ."]}, "run_times": {"this_calculation": ["LDA single point, 2 runs (8 atoms): 6 s (75 k-points, spin-polarised) and 7 s (245 k-points) on 4 vCPUs (Intel Xeon).", "LDA relaxation (8 atoms, 75 k-points, 5 steps): 5 s on 4 vCPUs (Intel Xeon).", "LDA single point with band energies, 2 runs (8 atoms, 75 k-points): 5 s (bands at 3 k-points) and 8 s (bands at 61 k-points) on 4 vCPUs (Intel Xeon).", "Together these used 2.1 vCPU-minutes."]}}